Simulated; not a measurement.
{"series": "Crystals of M2(NHtBu)2Cl4 (NHtBu is CC(C)(C)[NH-])", "what_changes": "the metal M, or the crystal's form", "about": "These values are gathered from the members' own records, and the series may have further members that aren't given here. A pair of members is compared in the methods that have both. The methods disagree on it if two put it in opposite orders, each by more than any stated margin, and it's otherwise too close to tell if one is within that margin. Signs are counted likewise. A percentage is null where the mean size is within the margin. Agreement between methods doesn't show that they're right.", "quantities": [{"quantity": "the static energy of sublimation, in kJ/mol", "methods_and_checks": ["Plane-wave PAW DFT in VASP 6.6.1, at 520 eV, without spin–orbit coupling. rev-vdW-DF2 relaxed the crystal, with its cell and in its starting symmetry unless a mode at Γ proved clearly unstable, and the free molecule. r²SCAN-D4, r²SCAN+rVV10 and, in all but the dearest crystals, PBE0-D4 are single points on those structures. The compound is taken to stay this crystal and to evaporate whole: melting, other crystal forms, the loss of a ligand and decomposition weren't calculated, so a value doesn't show that it can be sublimed. In a check against measurements, rev-vdW-DF2 met our marks for enthalpies and temperatures, but missed our mark for changes between like compounds. They're mostly halides, carbonyls, cyclopentadienyls and β-diketonates, with no amide or alkoxide. Some vibrations, single points and gases' shapes were redone after its first scores. On 69 measured crystals the enthalpy's mean error was 13% in rev-vdW-DF2, 13% in r²SCAN-D4, 19% in r²SCAN+rVV10 and 11% in PBE0-D4, with biases of +8%, +3%, +17% and +3%. Part of that is the measurements', as two of one compound differ by 13% on average, in the 39 that have several. In rev-vdW-DF2 the change between 92 like pairs was off by 14 kJ/mol (81% of its mean size), with the right sign in 40 of the 53 changes of 10 kJ/mol or more. On 29, the kelvins at which a measured pressure is reached were off by 8%, 12%, 8% and 12%, in that order of methods, and the pressures by a mean 1.0, 1.6, 1.0 and 1.7 powers of ten. For the 16 metal-organics, hypothetical packings included, log10 of the calculated pressure over the measured one averaged +1.2, +1.9, +0.1 and +2.4, and 9 M(acac)3's entropies of sublimation were 12 to 20% too high, which r²SCAN+rVV10's high enthalpies offset. Hypothetical packings were off by 24% in 25 enthalpies and 15% in 6 temperatures, in rev-vdW-DF2. The worst temperature, ZrBr4's, was off by -44%."], "members": [{"member": "Al2(NHtBu)2Cl4 in P2_1/c, hypothetical, packed as its analogue in COD 4313358", "note": "Free Al2(NHtBu)2Cl4 has 1 mode under 15 cm⁻¹ in size. Unless it's only a group's turning, such a mode swings too far in the harmonic model, and each may overstate the pressure two to four times.", "rev-vdW-DF2": 121.3, "r²SCAN-D4": 105.5, "r²SCAN+rVV10": 121.0, "PBE0-D4": 106.6}, {"member": "Ga2(NHtBu)2Cl4 in P2_1/c, COD 4313358", "note": "Free Ga2(NHtBu)2Cl4 has 1 mode under 15 cm⁻¹ in size. Unless it's only a group's turning, such a mode swings too far in the harmonic model, and each may overstate the pressure two to four times.", "rev-vdW-DF2": 122.7, "r²SCAN-D4": 112.7, "r²SCAN+rVV10": 125.7, "PBE0-D4": 116.7}], "agreement": {"margin": 2.0, "all methods": {"on_each_member's_sign": {"agree": 2, "disagree": 0}, "on_each_pair's_order": {"agree": 0, "disagree": 0, "too_close_to_tell": 1}}, "r²SCAN-D4 against rev-vdW-DF2": {"on_each_member's_sign": {"agree": 2, "disagree": 0}, "on_each_pair's_order": {"agree": 0, "disagree": 0, "too_close_to_tell": 1}, "mean_difference": -12.9, "mean_absolute_difference_as_percent_of_the_mean_size": 10.6, "mean_absolute_difference_in_changes_between_members_as_percent_of_their_mean_size": null}, "r²SCAN+rVV10 against rev-vdW-DF2": {"on_each_member's_sign": {"agree": 2, "disagree": 0}, "on_each_pair's_order": {"agree": 0, "disagree": 0, "too_close_to_tell": 1}, "mean_difference": 1.35, "mean_absolute_difference_as_percent_of_the_mean_size": 1.4, "mean_absolute_difference_in_changes_between_members_as_percent_of_their_mean_size": null}, "PBE0-D4 against rev-vdW-DF2": {"on_each_member's_sign": {"agree": 2, "disagree": 0}, "on_each_pair's_order": {"agree": 0, "disagree": 0, "too_close_to_tell": 1}, "mean_difference": -10.4, "mean_absolute_difference_as_percent_of_the_mean_size": 8.5, "mean_absolute_difference_in_changes_between_members_as_percent_of_their_mean_size": null}}}, {"quantity": "the temperature at which the crystal's vapour pressure is 133 Pa, in K", "methods_and_checks": ["Plane-wave PAW DFT in VASP 6.6.1, at 520 eV, without spin–orbit coupling. rev-vdW-DF2 relaxed the crystal, with its cell and in its starting symmetry unless a mode at Γ proved clearly unstable, and the free molecule. r²SCAN-D4, r²SCAN+rVV10 and, in all but the dearest crystals, PBE0-D4 are single points on those structures. The compound is taken to stay this crystal and to evaporate whole: melting, other crystal forms, the loss of a ligand and decomposition weren't calculated, so a value doesn't show that it can be sublimed. Every method shares rev-vdW-DF2's harmonic vibrations. The crystal has no thermal expansion or disorder, which overstates the entropy of sublimation and the pressure. The gas is ideal, with one conformer and any mirror image. Above its melting point the real pressure is the liquid's, which is lower. In a check against measurements, rev-vdW-DF2 met our marks for enthalpies and temperatures, but missed our mark for changes between like compounds. They're mostly halides, carbonyls, cyclopentadienyls and β-diketonates, with no amide or alkoxide. Some vibrations, single points and gases' shapes were redone after its first scores. On 69 measured crystals the enthalpy's mean error was 13% in rev-vdW-DF2, 13% in r²SCAN-D4, 19% in r²SCAN+rVV10 and 11% in PBE0-D4, with biases of +8%, +3%, +17% and +3%. Part of that is the measurements', as two of one compound differ by 13% on average, in the 39 that have several. In rev-vdW-DF2 the change between 92 like pairs was off by 14 kJ/mol (81% of its mean size), with the right sign in 40 of the 53 changes of 10 kJ/mol or more. On 29, the kelvins at which a measured pressure is reached were off by 8%, 12%, 8% and 12%, in that order of methods, and the pressures by a mean 1.0, 1.6, 1.0 and 1.7 powers of ten. For the 16 metal-organics, hypothetical packings included, log10 of the calculated pressure over the measured one averaged +1.2, +1.9, +0.1 and +2.4, and 9 M(acac)3's entropies of sublimation were 12 to 20% too high, which r²SCAN+rVV10's high enthalpies offset. Hypothetical packings were off by 24% in 25 enthalpies and 15% in 6 temperatures, in rev-vdW-DF2. The worst temperature, ZrBr4's, was off by -44%."], "members": [{"member": "Al2(NHtBu)2Cl4 in P2_1/c, hypothetical, packed as its analogue in COD 4313358", "note": "Free Al2(NHtBu)2Cl4 has 1 mode under 15 cm⁻¹ in size. Unless it's only a group's turning, such a mode swings too far in the harmonic model, and each may overstate the pressure two to four times.", "rev-vdW-DF2": 421.0, "r²SCAN-D4": 364.0, "r²SCAN+rVV10": 420.0, "PBE0-D4": 368.0}, {"member": "Ga2(NHtBu)2Cl4 in P2_1/c, COD 4313358", "note": "Free Ga2(NHtBu)2Cl4 has 1 mode under 15 cm⁻¹ in size. Unless it's only a group's turning, such a mode swings too far in the harmonic model, and each may overstate the pressure two to four times.", "rev-vdW-DF2": 426.0, "r²SCAN-D4": 390.0, "r²SCAN+rVV10": 437.0, "PBE0-D4": 404.0}], "agreement": {"margin": 5.0, "all methods": {"on_each_member's_sign": {"agree": 2, "disagree": 0}, "on_each_pair's_order": {"agree": 0, "disagree": 0, "too_close_to_tell": 1}}, "r²SCAN-D4 against rev-vdW-DF2": {"on_each_member's_sign": {"agree": 2, "disagree": 0}, "on_each_pair's_order": {"agree": 0, "disagree": 0, "too_close_to_tell": 1}, "mean_difference": -46.5, "mean_absolute_difference_as_percent_of_the_mean_size": 11.0, "mean_absolute_difference_in_changes_between_members_as_percent_of_their_mean_size": null}, "r²SCAN+rVV10 against rev-vdW-DF2": {"on_each_member's_sign": {"agree": 2, "disagree": 0}, "on_each_pair's_order": {"agree": 0, "disagree": 0, "too_close_to_tell": 1}, "mean_difference": 5.0, "mean_absolute_difference_as_percent_of_the_mean_size": 1.4, "mean_absolute_difference_in_changes_between_members_as_percent_of_their_mean_size": null}, "PBE0-D4 against rev-vdW-DF2": {"on_each_member's_sign": {"agree": 2, "disagree": 0}, "on_each_pair's_order": {"agree": 0, "disagree": 0, "too_close_to_tell": 1}, "mean_difference": -37.5, "mean_absolute_difference_as_percent_of_the_mean_size": 8.9, "mean_absolute_difference_in_changes_between_members_as_percent_of_their_mean_size": null}}}]}